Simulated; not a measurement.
{"formula": "CeTaO4", "space_group": "P2_1/c", "property": "Bader charges", "method": {"name": "r²SCAN+U (U = 1 eV on Ce), with Bader's analysis of the density", "program": "our DFT code", "known_error": "In our tests on over 100 crystals, our DFT code's and VASP's mean charges of an element differed by 0.01 e in the median, and by about 0.3 e at most, in perchlorates, where our DFT code's match a calculation with all the electrons."}, "notes": ["A Bader charge is not an oxidation state: in a salt it's usually smaller, and in an alloy it also counts how the atoms share the space.", "Our own script averages the atoms' charges, and gives any maximum of the density on a bond between two like atoms of a non-metal or metalloid to those atoms.", "The values leave out spin–orbit coupling.", "The remaining notes are on the crystal's structure and ground state.", "In our tests on UO₂, CeO₂ and CeF₃, the gap in r²SCAN+U was about 1 to 3 eV too narrow (against the measured gaps in Chen and Kaltsoyannis, J. Phys. Chem. C 126, 11426, 2022; Lukens et al., Chemical Science, 2023; and Itoh et al., Journal of Luminescence, 2009).", "r²SCAN+U can choose the wrong magnetic order, or give one to a crystal that really has none."], "caution": "The crystal's structure or ground state is in some doubt; see the notes after the results.", "values": {"mean_charges_e": {"Ce": 2.21, "Ta": 3.03, "O": -1.31}, "mean_basin_volumes_Å3": {"Ce": 17.5, "Ta": 9.1, "O": 13.6}}, "structure": {"cell": {"a": 7.667, "b": 5.524, "c": 7.77, "beta": 100.59}, "sites": [["Ce", "4e", 0.1531, 0.2272, 0.3974], ["Ta", "4e", 0.3344, 0.7326, 0.1915], ["O", "4e", 0.1175, 0.518, 0.1694], ["O", "4e", 0.1688, 0.5063, 0.6334], ["O", "4e", 0.3328, 0.658, 0.9456], ["O", "4e", 0.4446, 0.0851, 0.7937]], "relaxed_in": "r²SCAN+U (U = 1 eV on Ce)", "starting_structure": "a measured one from the Crystallography Open Database"}, "ground_state": {"method": "r²SCAN+U", "program": "our DFT code", "energy_above_hull_meV_per_atom": 0, "magnetic_order": "ferromagnetic", "kind_of_order_is_decided_in_this_method": false}, "notes_on_the_results": {"notes": ["The remaining notes are on the crystal's structure and ground state.", "The magnetic order is undecided, since the lowest states are too close to rank with confidence."]}, "run_times": {"this_property": ["Our DFT code, r²SCAN+U single point with Bader charges (24 atoms, 120 k-points, spin-polarised): 80 s on 16 vCPUs (AMD EPYC)."]}}